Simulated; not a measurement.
{"formula": "Cu3Ta8S24", "space_group": "Pm", "property": "relaxed structure and formation energy", "method": {"name": "r²SCAN", "program": "dft", "known_error": "On compounds other than oxides and halides in our tests, it missed measured formation enthalpies by 0.06 eV per atom and volumes by 1.6% on average. Its competing phases and elements may have used any of our builds. Put on one zero, their energies agreed within 0.13 meV per atom in nine of ten, but about one magnetic run in fifty ended in another state."}, "notes": ["The values with spin–orbit coupling rest on a further run, with no atom moved. All the others leave it out.", "The hull is built from a list of measured and predicted phases of these elements, in the same method. Most of those were relaxed by a learned potential and then loosely by DFT, which in a few left the potential's cell as it was.", "In our tests the cohesive energies of 22 transition metals missed by 0.4 eV per atom on average, and a compound carries its elements' errors in proportion.", "The states at the Fermi level are averaged over about 0.1 eV.", "A label such as Cu1 counts that element's sites, in the structure's order.", "The formation energy is relative to fcc Cu, bcc Ta and orthorhombic S₈.", "Our list of phases has no other structure of this formula, so none was compared.", "The relaxed crystal is itself among the listed phases, one from the Materials Project."], "structure": {"cell": {"a": 9.65, "b": 3.426, "c": 21.645, "beta": 90.63}, "sites": [["Cu", "1a", 0, 0, 0], ["Cu", "1a", 0.501, 0, 0.0398], ["Cu", "1b", 0.1463, 0.5, 0.4996], ["Ta", "1a", 0.1513, 0, 0.8123], ["Ta", "1a", 0.2699, 0, 0.5864], ["Ta", "1a", 0.6619, 0, 0.2282], ["Ta", "1a", 0.7732, 0, 0.4564], ["Ta", "1b", 0.3718, 0.5, 0.9541], ["Ta", "1b", 0.4804, 0.5, 0.728], ["Ta", "1b", 0.8748, 0.5, 0.0856], ["Ta", "1b", 0.993, 0.5, 0.3116], ["S", "1a", 0.05, 0, 0.1026], ["S", "1a", 0.1288, 0, 0.2494], ["S", "1a", 0.1756, 0, 0.342], ["S", "1a", 0.1828, 0, 0.9337], ["S", "1a", 0.298, 0, 0.4821], ["S", "1a", 0.2945, 0, 0.712], ["S", "1a", 0.5462, 0, 0.9372], ["S", "1a", 0.6186, 0, 0.7903], ["S", "1a", 0.6617, 0, 0.6976], ["S", "1a", 0.6871, 0, 0.1062], ["S", "1a", 0.7936, 0, 0.556], ["S", "1a", 0.8094, 0, 0.3277], ["S", "1b", 0.015, 0.5, 0.7493], ["S", "1b", 0.0955, 0.5, 0.602], ["S", "1b", 0.3367, 0.5, 0.8301], ["S", "1b", 0.3504, 0.5, 0.059], ["S", "1b", 0.4526, 0.5, 0.609], ["S", "1b", 0.4791, 0.5, 0.1988], ["S", "1b", 0.5296, 0.5, 0.2916], ["S", "1b", 0.6084, 0.5, 0.4344], ["S", "1b", 0.846, 0.5, 0.2095], ["S", "1b", 0.8485, 0.5, 0.9807], ["S", "1b", 0.963, 0.5, 0.4322], ["S", "1b", 0.969, 0.5, 0.8415]], "relaxed_in": "r²SCAN", "before_relaxation": {"source": "a calculated one from the Materials Project", "space_group": "Pm", "cell": {"a": 9.624, "b": 3.427, "c": 21.665, "beta": 90.51}, "sites": [["Cu", "1a", 0, 0, 0], ["Cu", "1a", 0.5005, 0, 0.0399], ["Cu", "1b", 0.1431, 0.5, 0.4998], ["Ta", "1a", 0.1525, 0, 0.8122], ["Ta", "1a", 0.2686, 0, 0.5863], ["Ta", "1a", 0.6596, 0, 0.2284], ["Ta", "1a", 0.7695, 0, 0.4567], ["Ta", "1b", 0.3731, 0.5, 0.9539], ["Ta", "1b", 0.4817, 0.5, 0.7272], ["Ta", "1b", 0.8744, 0.5, 0.0857], ["Ta", "1b", 0.9907, 0.5, 0.3119], ["S", "1a", 0.0501, 0, 0.1025], ["S", "1a", 0.1279, 0, 0.2502], ["S", "1a", 0.1737, 0, 0.3423], ["S", "1a", 0.1837, 0, 0.9337], ["S", "1a", 0.2951, 0, 0.4821], ["S", "1a", 0.295, 0, 0.7118], ["S", "1a", 0.548, 0, 0.9374], ["S", "1a", 0.6212, 0, 0.7889], ["S", "1a", 0.6634, 0, 0.6966], ["S", "1a", 0.6862, 0, 0.1062], ["S", "1a", 0.7903, 0, 0.5561], ["S", "1a", 0.8063, 0, 0.3279], ["S", "1b", 0.0149, 0.5, 0.7499], ["S", "1b", 0.0937, 0.5, 0.6024], ["S", "1b", 0.3386, 0.5, 0.83], ["S", "1b", 0.3496, 0.5, 0.0586], ["S", "1b", 0.4521, 0.5, 0.6083], ["S", "1b", 0.4768, 0.5, 0.1989], ["S", "1b", 0.5257, 0.5, 0.2912], ["S", "1b", 0.6043, 0.5, 0.4348], ["S", "1b", 0.8446, 0.5, 0.2095], ["S", "1b", 0.8484, 0.5, 0.9809], ["S", "1b", 0.96, 0.5, 0.4325], ["S", "1b", 0.9701, 0.5, 0.8417]]}}, "values": {"formation_energy_eV_per_atom": -0.914, "energy_above_hull_meV_per_atom": 20, "cohesive_energy_eV_per_atom": 5.09, "band_gap_eV": 0.0, "states_at_fermi_level_per_eV_per_atom": 0.14, "unenhanced_sommerfeld_coefficient_mJ_per_K2_per_mol_of_atoms": 0.34, "density_g_per_cm3": 5.59, "volume_Å3_per_atom": 20.45, "magnetic_order": "none", "formation_energy_with_spin_orbit_eV_per_atom": -0.91, "band_gap_with_spin_orbit_eV": 0.0, "states_at_fermi_level_with_spin_orbit_per_eV_per_atom": 0.15, "dimensions_of_bonding": 3, "is_polar": true, "nearest_neighbours_Å": {"S–S": 2.05, "Ta–S": 2.16, "Cu–S": 2.27}, "neighbours": {"Cu1, Cu2 and Cu3": "4 S at 2.27 to 2.29 Å and 2 Ta at 2.80 to 2.81 Å [CuS₄ tetrahedron, angles 97 to 117°]", "Ta1, Ta3, Ta6 and Ta8": "8 S at 2.49 to 2.66 Å", "Ta2, Ta5 and Ta7": "6 S at 2.28 to 2.73 Å and 2 Cu at 2.80 to 2.81 Å [TaS₆ octahedron, uneven bonds, angles 75 to 103°]", "Ta4": "6 S at 2.16 to 2.81 Å [TaS₆ octahedron, uneven bonds, angles 73 to 105°]", "S1, S7 and S14": "1 Cu at 2.27 to 2.28 Å and 2 Ta at 2.43 Å", "S2, S3, S8, S9, S13, S18, S19 and S24": "1 S at 2.05 to 2.06 Å and 2 Ta at 2.54 to 2.55 Å", "S4, S10 and S23": "1 Cu at 2.28 to 2.29 Å and 3 Ta at 2.54 to 2.66 Å", "S5, S16 and S22": "1 Ta at 2.28 Å and 2 Cu at 2.29 Å", "S6, S12, S15 and S21": "4 Ta at 2.49 to 2.81 Å", "S11": "1 Ta at 2.16 Å", "S17": "3 Ta (2 at 2.50 and 1 at 2.59 Å)", "S20": "2 Ta at 2.38 Å (92° apart)"}, "shortest_distances_of_other_pairs_Å": {"Cu–Cu": 3.43, "Ta–Ta": 3.43}, "lowest_mixture_of_other_formulas": [{"formula": "TaS3", "space_group": "C2/m", "share_of_atoms": 0.571, "formation_energy_eV_per_atom": -0.946}, {"formula": "CuTaS3", "space_group": "Pnma", "share_of_atoms": 0.429, "formation_energy_eV_per_atom": -0.919, "structure_is_from": "the Materials Project"}], "energy_above_that_mixture_meV_per_atom": 20}, "notes_on_the_results": {"notes": ["DFT reaches this structure both by itself and after a learned potential has taken the relaxation's first steps. No distortion of lower symmetry was looked for, except any that an order of spins or orbitals brings, so the crystal may be unstable against one.", "Through its 4 S, each Cu shares edges with 2 Ta, and corners with 2 Cu (Cu–S–Cu 97°) and 3 Ta. Through its 6 to 8 S, each Ta shares faces with 0 to 2 Ta, edges with 0 to 2 Cu and 4 Ta, and corners with 0 to 2 Cu and 1 Ta.", "No lower state came from starting with parallel spins. The relaxation ended with a net 0.23 μB in its cell of 35 atoms, which counts as only a trace, so the final run had no spin."]}, "run_times": {"relaxation_and_ground_state": ["The learned potential PET-MAD, first guess at the structure, which DFT may not use (35 atoms): 19 s on 4 vCPUs (AMD EPYC).", "r²SCAN single point, 6 runs (35 atoms): from 26 s (48 k-points, light settings) to 74 s (48 k-points, spin-polarised, light settings) on 16 vCPUs (Intel Xeon), summing to 5.6 min.", "r²SCAN relaxation, 4 runs (35 atoms, spin-polarised): from 66 s (24 k-points, 5 steps) to 8.6 min (64 k-points, 8 steps) on 16 vCPUs, summing to 13 min.", "r²SCAN single point with band energies (35 atoms, 64 k-points, bands at 99 k-points): 2.4 min on 16 vCPUs (Intel Xeon).", "r²SCAN single point with density of states (35 atoms, 24 k-points, 192-point k-mesh for the density of states): 97 s on 16 vCPUs (Intel Xeon).", "r²SCAN+SOC single point with density of states (35 atoms, 24 k-points, 192-point k-mesh for the density of states): 4.6 min on 16 vCPUs (Intel Xeon).", "Together these used 7.3 vCPU-hours."]}}